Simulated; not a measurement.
{"formula": "MgCr3(SO4)6", "space_group": "R3", "property": "magnetic ground state among collinear orders", "method": {"name": "r²SCAN", "program": "dft", "known_error": "On insulators without a U in our tests, it told rightly whether a magnet has a net moment or is an antiferromagnet in 124 of 135, missed measured ordered moments by 0.4 μB on average, and gave an order to 9 of 22 that really have none. Its competing phases and elements may have used any of our builds. Put on one zero, their energies agreed within 0.13 meV per atom in nine of ten, but about one magnetic run in fifty ended in another state."}, "notes": ["The moments are spins alone, and a site's is that within a sphere whose radius is about 0.4 of its atom's shortest bond.", "A label such as Cr1 counts that element's sites, in the structure's order."], "caution": "Some of these results are doubtful; see the notes after them.", "structure": {"cell": {"a": 8.125, "c": 22.214}, "sites": [["Mg", "3a", 0, 0, 0.0002], ["Cr", "3a", 0, 0, 0.2055], ["Cr", "3a", 0, 0, 0.5108], ["Cr", "3a", 0, 0, 0.7139], ["S", "9b", 0.0428, 0.6687, 0.7758], ["S", "9b", 0.0463, 0.3744, 0.2734], ["O", "9b", 0.0193, 0.805, 0.0529], ["O", "9b", 0.0392, 0.2162, 0.9452], ["O", "9b", 0.0812, 0.2184, 0.5602], ["O", "9b", 0.0979, 0.2307, 0.2562], ["O", "9b", 0.1425, 0.459, 0.331], ["O", "9b", 0.1664, 0.7054, 0.4362], ["O", "9b", 0.1912, 0.753, 0.8234], ["O", "9b", 0.1901, 0.7472, 0.1285]], "relaxed_in": "r²SCAN", "starting_structure": "a calculated one from the Materials Project"}, "values": {"magnetic_order": "ferromagnetic", "kind_of_order_is_decided_in_this_method": false, "net_moment_μB_per_formula_unit": 8.0, "magnetisation_T": 0.22, "site_moments_μB": {"Cr1": 2.35, "Cr2": 1.96, "Cr3": 2.35}, "list_of_orders": [{"order": "parallel spins", "energy_meV_per_magnetic_atom": 0}, {"order": "spins opposed in none of the Cr2–Cr3 pairs at 4.51 Å, none of the Cr1–Cr2 pairs at 4.73 Å and all of the Cr2–Cr3 pairs at 5.51 Å", "energy_meV_per_magnetic_atom": 4.8}, {"order": "spins opposed in none of the Cr2–Cr3 pairs at 4.51 Å, 1/3 of the Cr1–Cr2 pairs at 4.73 Å and 1/3 of the Cr2–Cr3 pairs at 5.51 Å", "energy_meV_per_magnetic_atom": 5.1}, {"order": "spins opposed in all of the Cr2–Cr3 pairs at 4.51 Å, none of the Cr1–Cr2 pairs at 4.73 Å and none of the Cr2–Cr3 pairs at 5.51 Å", "energy_meV_per_magnetic_atom": 17.8}]}, "ground_state": {"method": "r²SCAN", "program": "dft", "energy_above_hull_meV_per_atom": 7}, "notes_on_the_results": {"notes": ["By their coarse meshes of k-points, the list's energies can be several meV off.", "The magnetic order is undecided, since the lowest states are too close to rank with confidence. One of them has opposed spins and no net moment, and the values are for another.", "This is the lowest state found from 26 collinear starts. The list's distances and energies, per Cr, are from rougher runs with fewer k-points, on the structure relaxed from parallel spins. The list leaves out further states, from +5.2 up.", "The Cr ions lie on a symmetry axis and, by a rough count from the net moment, may have their d level partly filled. Uniform strains that split it led to no clearly lower state, but no run started from a Jahn–Teller distortion that alternates from ion to ion. So r²SCAN could have missed a gap that needs such a distortion, or an order of the orbitals or charges.", "Without a U, the gap in r²SCAN of a compound with moments on an open d shell can be several times too narrow."]}}